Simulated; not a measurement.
{"formula": "RuIrO4", "space_group": "Cmmm", "property": "plasma frequency and Fermi velocity", "method": {"name": "r²SCAN", "program": "The DFT code and BoltzTraP2 26.3.1", "known_error": "In our tests on 28 metals, its plasma frequencies missed the measured ones by 13% in the median and were mostly too high, most of all in the magnets Fe and FeSn, at 1.7 and 2.6 times the measured."}, "notes": ["BoltzTraP2 interpolated the bands from 476 irreducible k-points. The sums over the Fermi surface are at 300 K, without spin–orbit coupling. The plasma frequency is Drude's, unscreened. All electrons are taken to have one mean free path λ, which isn't calculated. Correlations that make electrons heavier are left out.", "These are the figures of the magnetic order that is given, and can change much with that order.", "The remaining notes are on the crystal's structure and ground state.", "Without a U, r²SCAN can turn an insulating oxide or halide with moments into a metal.", "The magnetic orders were compared without spin–orbit coupling, which is strong on Ru, and can change which is lowest.", "r²SCAN can give a metal moments that are too large, or that the real one lacks, and can choose the wrong order."], "values": {"plasma_frequency_eV": 2.47, "rms_fermi_velocity_1e5_m_per_s": 2.68, "resistivity_times_mean_free_path_1e-16_ohm_m2": 23.6, "lowest_plasma_frequency_eV": 1.94, "highest_plasma_frequency_eV": 3.2, "resistivity_times_mean_free_path_along_best_axis_1e-16_ohm_m2": 16.7, "resistivity_times_mean_free_path_along_worst_axis_1e-16_ohm_m2": 31.1}, "structure": {"cell": {"a": 6.348, "b": 6.344, "c": 3.137}, "sites": [["Ru", "2a", 0, 0, 0], ["Ir", "2c", 0.5, 0, 0.5], ["O", "4h", 0.1919, 0, 0.5], ["O", "4i", 0, 0.307, 0]], "relaxed_in": "r²SCAN", "starting_structure": "a calculated one from the Open Quantum Materials Database"}, "ground_state": {"method": "r²SCAN", "program": "dft", "energy_above_hull_meV_per_atom": 0, "magnetic_order": "antiferromagnetic"}, "notes_on_the_results": {"notes": ["The plasma frequency is 3.20 eV along b, 2.08 along a and 1.94 along c, with a root mean square of 2.47.", "The resistivity times λ is 16.7 × 10⁻¹⁶ Ω m² along b, 28.8 along c and 31.1 along a, with a harmonic mean of 23.6."]}, "run_times": {"this_property": ["r²SCAN single point with band energies, 3 runs (12 atoms, 720 k-points, spin-polarised): from 18 s (bands at 320 k-points) to 33 s (bands at 476 k-points) on 16 vCPUs (AMD EPYC), summing to 75 s.", "BoltzTraP2, band interpolation and Boltzmann transport, 2 runs (12 atoms, 12 bands): 4 s (167 irreducible k-points) and 4 s (476 irreducible k-points) on 4 vCPUs (AMD EPYC).", "Together these used 21 vCPU-minutes."]}}